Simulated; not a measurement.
{"formula": "VZnAl2", "space_group": "P4/mmm", "property": "orbital make-up of the electronic states", "method": {"name": "r²SCAN, with Löwdin's projections of the states", "program": "our DFT code", "known_error": "In our tests on 61 crystals, our DFT code and VASP agreed within 0.05 eV on a centre and 1 point on a share nine times in ten, but another choice of orbitals often changes a share by 10 to 60% of itself, and typically moves a centre by 0.1 eV, or by 0.3 for an early metal's d and 0.7 for a metal's p."}, "notes": ["Our DFT code projects the states on free atoms' orbitals, made orthogonal by Löwdin's method, and our own script averages over energy, so counts and shares are approximate.", "A shell's centre is the mean energy of the middle 80% of its filled states, over all its element's atoms, and its marks are the means around their 10% and 90% points. Its count includes its share of the bonds, so a formally empty shell has one too.", "In our tests against measurement (in arXiv:1505.05245 and arXiv:2007.11150), r²SCAN put the d states of Zn and Cd 1.6 to 3.2 eV too high.", "Energies are from the Fermi level, and states are counted down to −17 eV. A shell may have gaps between its marks, so its centre is a mean and needn't be a level. Weight in a distant band can pull a mark far out, and the centre too.", "Densities of states are of both spins, and are converged to about 5%, except beside narrow peaks and in dips. Those at the Fermi level are averaged over about 0.1 eV, so beside a steep edge they take in its tail.", "The rest of the states lies in shells that aren't named, such as most elements' outer s, or in no orbital, as between the atoms. Most metals' empty p shells aren't projected on, so their neighbours' counts and shares take in part of that weight."], "caution": "The crystal's structure or ground state is in some doubt; see the notes after the results.", "values": {"filled_shells": {"V 3d": {"electrons_per_atom": 4.2, "centre_eV": -1.72, "lower_mark_eV": -4.2, "upper_mark_eV": -0.3}, "Zn 3d": {"electrons_per_atom": 9.9, "centre_eV": -7.95, "lower_mark_eV": -8.2, "upper_mark_eV": -7.6}, "Al 3p": {"electrons_per_atom": 2.6, "centre_eV": -4.1, "lower_mark_eV": -8.4, "upper_mark_eV": -1.2}}, "states_at_the_fermi_level_per_eV_per_atom": 0.34, "mean_states_per_eV_per_atom_in_ranges_from_the_fermi_level": {"−1.5 to 0 eV": 0.5, "−0.3 to 0 eV": 0.47, "0 to 0.3 eV": 0.28, "0 to 1.5 eV": 0.54}, "shares_at_the_fermi_level_percent": {"V 3d": 65, "Al 3p": 20, "Zn 3d": 1, "the rest": 15}, "states_at_the_fermi_level_per_eV_per_atom_of_its_element": {"V 3d": 0.89, "Zn 3d": 0.008, "Al 3p": 0.13}}, "structure": {"cell": {"a": 3.937, "c": 3.724}, "sites": [["V", "1a", 0, 0, 0], ["Zn", "1c", 0.5, 0.5, 0], ["Al", "2e", 0, 0.5, 0.5]], "relaxed_in": "r²SCAN", "starting_structure": "a calculated one, made by putting other elements into a structure from the Materials Project or the Crystallography Open Database and relaxing it with the learned potential PET-OMat"}, "ground_state": {"method": "r²SCAN", "program": "our DFT code", "energy_above_hull_meV_per_atom": 45, "magnetic_order": "antiferromagnetic"}, "notes_on_the_results": {"notes": ["Within 1.5 eV of the Fermi level the density of states, per eV and atom and averaged over about 0.1 eV, is highest (0.79) at +1.25 eV. Within 1.5 eV of the Fermi level it is lowest (0.27) at +0.15 eV.", "The remaining notes are on the crystal's structure and ground state.", "Only some starts reach its moments, and DFT often gives such a metal moments that the real one lacks, so this one's may not be real.", "In its magnetic order, a distortion strains the crystal by up to 1.3%, which is averaged out in the structure that is given."]}, "run_times": {"this_property": ["Our DFT code, r²SCAN single point with density of states (8 atoms, 441 k-points, 2,448-point k-mesh for the density of states, spin-polarised): 19 s on 16 vCPUs (AMD EPYC)."]}}